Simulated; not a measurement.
{"formula": "AgBiCr4O14", "space_group": "I4", "property": "surface energy and band edges", "of": {"face": "(1 1 2)", "terminations": ["O (out of CrO), with half a plane of O at 0.66 Å, O at 1.06 Å and Cr at 1.39 Å beneath it as cut", "O, with half a plane of O at 0.49 Å, O at 0.75 Å, Cr (out of CrO) at 1.25 Å and O at 1.44 Å beneath it as cut"]}, "method": {"name": "r²SCAN on a slab", "program": "dft"}, "notes": ["The cut isn't flat, but goes round some atoms.", "The cut breaks 4.6 Ag–O (2.39 to 2.66 Å) and 4.6 Bi–O (2.38 to 2.44 Å) bonds per nm², for the two new faces together.", "The slab's two sides differ, so its energy and stress are their means, and any pair of numbers is in the order of the terminations.", "The slab is bare and stoichiometric. A learned potential (PET-OMat) chose its cut and starting positions, from which r²SCAN relaxed it, with its middle held.", "The values leave out spin–orbit coupling.", "The remaining notes are on the crystal's structure and ground state.", "With spin–orbit coupling a gap in r²SCAN is usually too narrow, so it needn't be nearer the real one than the gap without."], "caution": "Some of these results are doubtful; see the notes after them.", "values": {"mean_surface_energy_J_per_m2": null, "ionisation_energy_eV": null, "electron_affinity_eV": null}, "structure": {"cell": {"a": 8.537, "c": 8.056}, "sites": [["Ag", "2a", 0, 0, -0.0075], ["Bi", "2a", 0, 0, 0.4107], ["Cr", "8c", 0.1205, 0.3379, 0.7104], ["O", "4b", 0, 0.5, 0.1861], ["O", "8c", 0.0724, 0.246, 0.8743], ["O", "8c", 0.0991, 0.2256, 0.5491], ["O", "8c", 0.1031, 0.8015, 0.2227]], "relaxed_in": "r²SCAN", "starting_structure": "a measured one from the Crystallography Open Database", "slab": {"atoms": 120, "thickness_A": 20.1, "surface_cell": {"a": 7.26, "b": 12.07, "gamma": 90.0}}}, "ground_state": {"method": "r²SCAN", "program": "dft", "energy_above_hull_meV_per_atom": 0, "magnetic_order": "none"}, "notes_on_the_results": {"notes": ["More than 3.5 Å below the face, neighbouring atoms move 0.5 Å against each other as the slab relaxes, so it may no longer be a piece of this crystal. So its figures are unreliable, and none is given as a value.", "The remaining notes are on the crystal's structure and ground state.", "Without spin–orbit coupling, a wide gap in r²SCAN of an oxide of Bi is typically within about 10% of the measured edge of absorption."], "on_the_method": {"known_error": "None applies, since it gives no value."}}, "run_times": {"this_property": ["The learned potential PET-OMat, first guess at the structure, which DFT may not use (20 atoms): 11 s on 4 vCPUs (AMD EPYC).", "The learned potential PET-OMat, screening and relaxations of candidate slabs, 4 runs (at most 128 atoms): from 3.7 min (1 face) to 14 min (13 faces) on 16 vCPUs, summing to 26 min.", "r²SCAN single point, 12 runs: from 24 s (60 atoms, 4 k-points, cell with vacuum) to 4.1 min (60 atoms, 64 k-points, cell with vacuum) on 16 vCPUs (AMD EPYC), summing to 17 min.", "r²SCAN single point, 4 runs (20 atoms): from 16 s (54 k-points) to 35 s (45 k-points) on 4 vCPUs (AMD EPYC), summing to 94 s.", "r²SCAN relaxation in a fixed cell, 4 runs (cell with vacuum): from 69 s (60 atoms, 4 k-points, 10 steps) to 4.0 min (120 atoms, 6 k-points, 10 steps) on 16 vCPUs (AMD EPYC), summing to 9.3 min.", "r²SCAN single point with band energies, 2 runs (cell with vacuum): 2.8 min (100 atoms, 9 k-points, bands at 16 k-points) and 3.4 min (120 atoms, 6 k-points, bands at 17 k-points) on 16 vCPUs (AMD EPYC).", "r²SCAN single point with band energies, 2 runs (20 atoms, bands at 1 k-point): 12 s (32 k-points) and 12 s (3×3×3 k-mesh) on 4 vCPUs (AMD EPYC).", "HSE06 single point with band energies (20 atoms, 32 k-points, bands at 2 k-points): 37 s on 16 vCPUs (AMD EPYC).", "HSE06 single point (60 atoms, 4 k-points, cell with vacuum): 26 min on 16 vCPUs (AMD EPYC).", "Together these used 23 vCPU-hours.", "These runs were for 4 cuts of its faces together."]}}